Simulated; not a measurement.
{"formula": "Mn2Ge3O8", "space_group": "C2/m", "property": "electric field gradients and quadrupole couplings", "method": {"name": "r²SCAN+U (U = 1.7 eV on Mn)", "program": "dft", "known_error": "In our tests on 74 crystals, none a known magnet or with a U, 83 quadrupole couplings lay typically 10% from the measured ones, but small ones can be far off, and in four salts with nearly degenerate d orbitals Fe's Mössbauer splittings were mostly 1.6 to 3 times too large."}, "notes": ["The gradients are for atoms at rest. Vzz is the tensor's principal value of largest size. A coupling is the size of eQVzz/h, for the isotope's tabulated quadrupole moment Q (Stone, IAEA, INDC(NDS)-0833, 2021). A site's number counts its element's sites in the structure's order.", "The gradients are those of the magnetic state, whose order, uneven filling of the orbitals or slight distortion can give a site a gradient or an asymmetry that the structure's symmetry forbids. Where it makes a site's atoms differ, the largest is given. An NQR line leaves out the hyperfine field of that order, which would split it.", "The remaining notes are on the crystal's structure and ground state.", "In our tests on oxides of divalent Mn or Ni, the gap in r²SCAN with a U was mostly too narrow, by up to 1.8 eV.", "r²SCAN+U can choose the wrong magnetic order, or give one to a crystal that really has none."], "values": {"sites": {"Mn": {"Vzz_1e21_V_per_m2": -2.84, "asymmetry": 0.07, "Vzz_axis": "along a", "isotope": "55Mn", "quadrupole_coupling_size_MHz": 22.7, "highest_NQR_line_MHz": 6.8}, "Ge1": {"Vzz_1e21_V_per_m2": 3.57, "asymmetry": 0.69, "isotope": "73Ge", "quadrupole_coupling_size_MHz": 16.9, "highest_NQR_line_MHz": 2.71}, "Ge2": {"Vzz_1e21_V_per_m2": 3.1, "asymmetry": 0.59, "isotope": "73Ge", "quadrupole_coupling_size_MHz": 14.7, "highest_NQR_line_MHz": 2.38}, "O1": {"Vzz_1e21_V_per_m2": -5.18, "asymmetry": 0.02, "isotope": "17O", "quadrupole_coupling_size_MHz": 3.21, "highest_NQR_line_MHz": 0.962}, "O2": {"Vzz_1e21_V_per_m2": -9.84, "asymmetry": 0.55, "isotope": "17O", "quadrupole_coupling_size_MHz": 6.09, "highest_NQR_line_MHz": 1.74}, "O3": {"Vzz_1e21_V_per_m2": -7.41, "asymmetry": 0.5, "isotope": "17O", "quadrupole_coupling_size_MHz": 4.59, "highest_NQR_line_MHz": 1.32}}}, "structure": {"cell": {"a": 10.498, "b": 5.771, "c": 4.881, "beta": 109.36}, "sites": [["Mn", "4i", 0.2809, 0, 0.8461], ["Ge", "2a", 0, 0, 0], ["Ge", "4h", 0, 0.2629, 0.5], ["O", "4i", 0.1007, 0, 0.4046], ["O", "4i", 0.3935, 0, 0.5618], ["O", "8j", 0.1067, 0.2236, 0.8926]], "relaxed_in": "r²SCAN+U (U = 1.7 eV on Mn)", "starting_structure": "a calculated one from the Alexandria database"}, "ground_state": {"method": "r²SCAN+U", "program": "dft", "energy_above_hull_meV_per_atom": 4, "magnetic_order": "antiferromagnetic"}, "notes_on_the_results": {"notes": ["By Löwdin's projections, Mn's d orbitals hold 5.21 electrons, and dxy + dx²−y² − (dxz + dyz)/2 − dz² is −0.03, with z along the axis of Vzz. These counts move charge from anions to cations, so they compare only between sites with like neighbours, and to about 0.03 electron. A positive imbalance makes Vzz more positive, but uneven p orbitals, which aren't counted, often outweigh it."]}, "run_times": {"this_property": ["r²SCAN+U single point with electric field gradients (26 atoms, 160 k-points, spin-polarised): 34 s on 16 vCPUs (AMD EPYC).", "r²SCAN+U single point (26 atoms, 160 k-points, spin-polarised): 44 s on 16 vCPUs (AMD EPYC).", "Together these used 21 vCPU-minutes."]}}